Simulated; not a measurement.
{"subject": "Segregation of Te to the coincidence interface of Cu(111) with Ru(0001)", "series": ["Guests at the coincidence interface of Cu(111) with Ru(0001), in which the guest changes", "Te at the interfaces of Cu (fcc), in which the other material or the faces that meet changes"], "method": "Plane-wave PAW r²SCAN, at a cutoff of 450 eV, with no spin–orbit coupling, zero-point energy or entropy. The periodic cell has 139 sites and one guest for every 0.72 nm² of the interface, 9.1 Å from its images. Its size is fixed, and its second interface, whose atoms are held, is 14.7 Å away across the Cu. The learned potential PET-MAD proposed forms at the interface from 25 starts. r²SCAN relaxed 7 of those forms, mostly the likeliest to be lowest. The perfect crystal, in a cell of 108 sites, was searched likewise. The starts had the guest both on sites and in holes, and an atom that it replaces goes to the perfect crystal. A guest beside a vacancy wasn't tried, and a large one may lie lower there. Nor was it tried on the sites of the Ru or inside that, where it may lie lower. Relaxations ran to 0.015 eV/Å, looser than the program's default, on 6 k-points with a Gaussian smearing of 0.25 eV. Each energy is a single point on 35 k-points, at a smearing of 0.15 eV, with a search for lower electronic states, extrapolated to no smearing. In those the program solves a few k-points and interpolates to the rest, which isn't its default, and the search's trials take a coarser mesh. The other cells' meshes are about as dense. The other methods are such single points on r²SCAN's lowest structures, scaled to their own volume of Cu: PBEsol (360 eV, lengths × 0.9964) and RPBE (360 eV, lengths × 1.0269). Neighbours are an element's atoms up to 1.25 times as far as its nearest. A segregation energy is a form's energy less that of the guest's lowest form in the perfect crystal, so a negative one means that the interface binds it. Whether the guest would dissolve or precipitate isn't tested.", "known_errors": "In our tests on 6 cases at interfaces, twice the area moved the lowest segregation energy by 0.04 eV on average (8% of the mean size, and at most 0.11 eV), and the change in the work of separation by 0.07 eV on average (8% of the mean size, and at most 0.18 eV). Harder searches on other potentials found a form over 0.05 eV lower, in the bulk or at the interface, in none of 20 random cases, and on the faces in 4 of 20. None of those tests had a compound wire or SiO2. ", "lab_check": "Too few measurements could be compared to pass or fail our segregation energies at interfaces. Against the only one, a loosely measured enthalpy at Al's interface with Al₂O₃, r²SCAN bound the guest too weakly, by 57% of the measured size.", "clean_interface": {"method": "r²SCAN", "surface_cells_of_wire_and_partner": [13, 12], "angle_between_their_shortest_lattice_vectors_deg": 16.1, "wire_strain_percent": 0, "partner_principal_strains_percent": [-2.7, -2.7], "wire_thickness_A": 14.7, "partner_thickness_A": 8.7, "wire_atoms_in_a_full_layer": 13, "wire_atoms_added_at_the_interface": 0, "wires_outer_layers": [{"atoms": 13, "spacing_from_the_partners_first_layer_A": 2.29}], "pairs_across_the_interface": {"Cu-Ru": {"shortest_A": 2.47, "within_3.34_A": {"pairs_per_nm2": 58.4, "mean_A": 2.85}}}, "work_of_separation_J_m2": 3.27, "work_of_parting_one_layer_within_the_wire_J_m2": 3.22, "found_by": "learned potentials' searches over translations and the number of the wire's atoms, with the lowest forms relaxed in r²SCAN. The orientation and termination were chosen, and the interface was kept sharp."}, "in_the_perfect_crystal": [{"form": "in place of Cu", "r²SCAN": {"site_without_the_guest": {"neighbours": "12 Cu at a mean 2.53 Å", "Voronoi_volume_A3": 11.4}, "guest_to_neighbours_A": {"Cu": [2.64, 2.64, 2.64, 2.64, 2.64, 2.64, 2.64, 2.64, 2.64, 2.64, 2.64, 2.64]}, "guest_Voronoi_volume_A3": 13.0, "largest_move_of_the_host_A": 0.11, "guest_Bader_charge_e": -0.15}}], "at_the_interface": [{"form": "in place of Cu, 1.1 Å from the plane", "such_places_per_nm2": 4.17, "r²SCAN": {"site_without_the_guest": {"neighbours": "9 Cu at a mean 2.54 Å and 3 Ru at a mean 2.73 Å", "Voronoi_volume_A3": 12.2}, "guest_to_neighbours_A": {"Cu": [2.52, 2.61, 2.66, 2.67, 2.67, 2.68, 2.68, 2.71, 2.73], "Ru": [2.6, 2.76, 2.85]}, "guest_Voronoi_volume_A3": 13.6, "largest_move_of_the_host_A": 0.18, "guest_Bader_charge_e": -0.06, "segregation_energy_eV": -0.45}}, {"form": "in place of Cu, 1.2 Å from the plane (the roomiest site)", "such_places_per_nm2": 4.17, "r²SCAN": {"site_without_the_guest": {"neighbours": "9 Cu at a mean 2.52 Å and 1 Ru at a mean 2.47 Å", "Voronoi_volume_A3": 12.2}, "guest_to_neighbours_A": {"Ru": [2.52], "Cu": [2.54, 2.58, 2.59, 2.61, 2.63, 2.67, 2.69, 2.72, 2.74]}, "guest_Voronoi_volume_A3": 13.8, "largest_move_of_the_host_A": 0.2, "guest_Bader_charge_e": -0.03, "segregation_energy_eV": -0.43}}, {"form": "in place of Cu, 1.1 Å from the plane", "such_places_per_nm2": 4.17, "r²SCAN": {"site_without_the_guest": {"neighbours": "9 Cu at a mean 2.53 Å and 3 Ru at a mean 2.80 Å", "Voronoi_volume_A3": 12.2}, "guest_to_neighbours_A": {"Cu": [2.53, 2.56, 2.61, 2.62, 2.63, 2.65, 2.74, 2.74, 2.78], "Ru": [2.54, 2.87, 3.11]}, "guest_Voronoi_volume_A3": 13.6, "largest_move_of_the_host_A": 0.21, "guest_Bader_charge_e": -0.05, "segregation_energy_eV": -0.4}}, {"form": "in place of Cu, 1.1 Å from the plane", "such_places_per_nm2": 4.17, "r²SCAN": {"site_without_the_guest": {"neighbours": "9 Cu at a mean 2.54 Å and 3 Ru at a mean 2.81 Å", "Voronoi_volume_A3": 12.2}, "guest_to_neighbours_A": {"Cu": [2.53, 2.56, 2.59, 2.64, 2.68, 2.69, 2.7, 2.7, 2.73], "Ru": [2.59, 2.72, 3.21]}, "guest_Voronoi_volume_A3": 13.5, "largest_move_of_the_host_A": 0.19, "guest_Bader_charge_e": -0.06, "segregation_energy_eV": -0.38}}, {"form": "in place of Cu, 1.1 Å from the plane", "such_places_per_nm2": 1.39, "r²SCAN": {"site_without_the_guest": {"neighbours": "9 Cu at a mean 2.54 Å and 3 Ru at a mean 2.68 Å", "Voronoi_volume_A3": 12.0}, "guest_to_neighbours_A": {"Cu": [2.58, 2.6, 2.6, 2.68, 2.68, 2.68, 2.7, 2.7, 2.71], "Ru": [2.69, 2.7, 2.71]}, "guest_Voronoi_volume_A3": 13.4, "largest_move_of_the_host_A": 0.16, "guest_Bader_charge_e": -0.08, "segregation_energy_eV": -0.37}}, {"form": "in place of Cu, 3.2 Å from the plane", "such_places_per_nm2": 4.17, "r²SCAN": {"site_without_the_guest": {"neighbours": "12 Cu at a mean 2.53 Å", "Voronoi_volume_A3": 11.4}, "guest_to_neighbours_A": {"Cu": [2.6, 2.6, 2.61, 2.62, 2.62, 2.62, 2.63, 2.64, 2.65, 2.65, 2.67, 2.68]}, "guest_Voronoi_volume_A3": 12.9, "largest_move_of_the_host_A": 0.13, "guest_Bader_charge_e": -0.15, "segregation_energy_eV": -0.05}}, {"form": "in place of Cu, 3.3 Å from the plane (the tightest site)", "such_places_per_nm2": 1.39, "r²SCAN": {"site_without_the_guest": {"neighbours": "12 Cu at a mean 2.52 Å", "Voronoi_volume_A3": 11.3}, "guest_to_neighbours_A": {"Cu": [2.61, 2.62, 2.62, 2.62, 2.62, 2.62, 2.62, 2.62, 2.63, 2.64, 2.65, 2.65]}, "guest_Voronoi_volume_A3": 12.8, "largest_move_of_the_host_A": 0.14, "guest_Bader_charge_e": -0.14, "segregation_energy_eV": 0.1}}], "lowest_form": {"segregation_energy_eV": {"r²SCAN": -0.45, "PBEsol": -0.45, "RPBE": -0.52}, "agreement": "The methods agree on the sign. In r²SCAN, PBEsol and RPBE the interface binds the guest. They span 0.07 eV, or 13% of the largest."}, "cohesion": {"method": "The cell is parted between its two materials by 13 Å of vacuum, with a dipole correction, and relaxed. The change in the work of separation is the guest's energy on the faces less that in its lowest form at the interface (Rice and Wang's measure), so a positive one strengthens it and a negative one embrittles it. This is ideal brittle parting, with no plasticity, and it matters only as far as the guest gathers there. r²SCAN relaxed 6 of the potential's forms on the faces. The two materials stay joined at the cell's second interface.", "lab_check": "This sort missed its lab check, of the sign of a guest's effect on adhesion. With the guest in the lowest form that counted on either face, r²SCAN (in some cases r²SCAN+rVV10) had the right sign in 12 of 13 cases where it lowers a measured adhesion, and in 6 of 11 where it raises one (3 of 11 before we found values on oxides' faces unsound, and stopped counting them). With the guest kept on the wire's face those were 9 of 13 and 9 of 11. Most of the measurements are loose, and a bare face can be far more reactive than a real one.", "doubts": ["Some of these results are doubtful; see the notes after them."], "with_the_guest_on_the_face_of_the_wire": {"form": "added, 2.0 Å beyond the outermost plane of the face of Cu", "r²SCAN": {"guest_to_neighbours_A": {"Cu": [2.52, 2.52, 2.53]}, "largest_move_of_the_host_A": 0.11, "guest_Bader_charge_e": -0.25, "change_in_work_function_eV": 0.04, "segregation_energy_eV": -2.78}, "change_in_work_of_separation_eV_per_guest": {"r²SCAN": -2.33, "PBEsol": -1.94, "RPBE": -1.74}, "at_this_coverage": {"r²SCAN": {"J_m2": -0.52, "percent_of_the_clean_work": -15.9}}, "agreement": "The methods agree on the sign. In r²SCAN, PBEsol and RPBE it lowers the work of this parting, which isn't the easiest. They span 0.59 eV, or 25% of the largest."}, "with_the_guest_on_the_face_of_the_other_material": {"form": "added, 2.1 Å beyond the outermost plane of the face of Ru", "r²SCAN": {"guest_to_neighbours_A": {"Ru": [2.62, 2.62, 2.62]}, "largest_move_of_the_host_A": 0.08, "guest_Bader_charge_e": -0.06, "change_in_work_function_eV": -0.27, "segregation_energy_eV": -3.67}, "change_in_work_of_separation_eV_per_guest": {"r²SCAN": -3.22, "PBEsol": -2.93, "RPBE": -2.76}, "at_this_coverage": {"r²SCAN": {"J_m2": -0.72, "percent_of_the_clean_work": -21.9}}, "agreement": "The methods agree on the sign. In r²SCAN, PBEsol and RPBE it lowers the work of separation of the interface. They span 0.46 eV, or 14% of the largest."}, "notes_on_the_results": {"doubts": ["The clean Cu parts more easily within itself, so this isn't where the joint would break, and its own atoms may also gain by staying on the other face."]}}, "structure": {"about": "The lowest form at the interface, relaxed in r²SCAN, in Å, from the guest outwards. The interface is normal to z.", "cell": [[8.849, 2.189, 0.0], [-6.32, 6.568, 0.0], [0.0, 0.0, 23.36]], "atoms": "Te 0.00 0.00 0.00; Cu 1.13 -2.25 -0.09; Ru -0.99 0.85 2.25; Cu 1.35 2.23 -0.22; Cu -1.41 2.25 -0.08; Cu 2.67 0.10 -0.06; Cu -0.09 -1.46 -2.24; Cu -2.67 0.14 -0.07; Cu -1.43 -2.27 -0.05; Cu 1.24 0.79 -2.27; Cu -1.35 0.81 -2.23; Ru 1.58 0.10 2.26; Ru -0.30 -1.74 2.24; Cu 2.47 -1.42 -2.14; Ru 0.93 2.70 2.22; Cu -2.61 -1.38 -2.16; Cu -0.07 2.98 -2.19; Ru -2.86 -1.03 2.22; Ru 2.24 -2.48 2.21; Cu 3.70 -2.12 -0.03; Ru -1.58 3.41 2.21; Ru 0.10 -0.27 4.37; Cu 1.18 -3.59 -2.22; Ru -3.47 1.52 2.22; Cu 3.74 0.80 -2.19; Cu -1.38 -3.60 -2.21; Cu 1.19 -0.68 -4.25; Cu 2.48 2.98 -2.28; Cu -1.35 -0.66 -4.25; Cu -3.84 0.83 -2.22; Cu -2.59 3.00 -2.16; Ru 3.45 1.89 2.22; Cu -0.07 1.53 -4.26; Cu -3.93 2.33 -0.12; Ru 4.09 -0.65 2.20; Ru -0.53 2.30 4.34; Ru 1.99 1.56 4.32; Ru -2.43 0.46 4.36; Cu 5.06 0.08 -0.06; Cu -5.06 0.16 -0.21; Ru -1.79 -2.08 4.35; Cu -0.09 -2.87 -4.27; Ru 2.63 -1.00 4.34; Cu 2.47 1.52 -4.29; Ru 0.74 -2.82 4.33; Cu -2.60 1.55 -4.26; Cu 4.97 -1.39 -2.13; Cu 3.71 -0.66 -4.23; Cu 2.46 -2.85 -4.24; Cu -2.62 -2.84 -4.23; Cu -3.87 -0.65 -4.25; Cu 1.18 3.72 -4.27; Ru -3.05 3.01 4.33; Ru 1.37 4.12 4.31; Cu -0.09 0.07 -6.30; Ru 4.53 0.83 4.32; Cu 6.20 -2.28 -0.08; Ru -0.94 0.83 6.51; Ru -4.95 1.19 4.31; Ru 1.58 0.10 6.49; Ru -0.32 -1.74 6.51; Cu 1.18 -2.12 -6.31; Ru -5.96 2.29 2.22; Cu 2.44 0.06 -6.31; Cu -1.36 -2.11 -6.30; Cu -2.61 0.08 -6.30; Cu 1.18 2.27 -6.32; Cu -1.34 2.28 -6.30; Cu -5.12 1.53 -4.29; Cu -6.49 2.20 -0.22; Ru 5.16 -1.72 4.34; Ru 0.96 2.66 6.47; Cu 4.98 -2.83 -4.23; Ru 6.65 -1.34 2.22; Ru -2.85 -0.99 6.51; Ru 2.21 -2.46 6.49; Ru -1.58 3.38 6.49; Ru -3.48 1.56 6.49; Ru 3.47 1.93 6.46; Cu 3.71 -2.11 -6.30; Ru 4.10 -0.63 6.49; Cu -3.87 2.27 -6.32; Cu 4.96 0.08 -6.29; Cu -5.14 0.07 -6.33; Cu -0.09 -1.38 -8.34; Cu 1.16 0.82 -8.36; Cu -1.36 0.83 -8.34; Ru 0.13 -0.31 8.59; Cu 2.43 -1.39 -8.37; Cu -2.63 -1.38 -8.34; Cu -0.09 3.03 -8.36; Ru -0.49 2.28 8.60; Ru -2.40 0.51 8.59; Ru 2.03 1.54 8.59; Ru -1.84 -2.09 8.59; Ru 2.63 -1.02 8.61; Ru 0.71 -2.85 8.60; Cu 6.23 -2.10 -6.30; Ru -6.01 2.28 6.46; Cu 3.68 0.80 -8.36; Cu 1.19 -3.58 -8.37; Cu -1.35 -3.56 -8.36; Cu 2.43 3.00 -8.38; Cu -3.88 0.80 -8.36; Cu -2.61 3.01 -8.37; Cu -6.40 2.26 -6.33; Ru 6.63 -1.36 6.49; Ru 1.34 4.10 8.59; Ru -3.03 3.03 8.61; Ru 4.52 0.87 8.60; Cu 4.95 -1.37 -8.37; Ru -4.95 1.22 8.59; Ru 5.14 -1.71 8.61; Cu -1.37 -0.64 -10.34; Cu 1.15 -0.62 -10.40; Cu -0.12 1.60 -10.39; Cu -0.05 -2.84 -10.39; Cu 2.40 1.56 -10.43; Cu -2.64 1.54 -10.40; Cu -0.19 0.21 10.98; Cu -2.61 -2.83 -10.40; Cu 3.67 -0.65 -10.45; Cu 2.45 -2.84 -10.45; Cu 2.40 0.16 10.86; Cu -3.93 -0.68 -10.39; Cu 1.22 -1.97 10.89; Cu 1.10 2.34 10.84; Cu 1.18 3.76 -10.43; Cu -1.51 2.28 10.89; Cu -1.24 -2.08 10.98; Cu -2.69 -0.03 10.98; Cu 3.68 -2.09 10.83; Cu -5.15 1.52 -10.43; Cu -3.95 2.24 10.86; Cu 4.96 -2.80 -10.45; Cu 5.02 -0.02 10.89; Cu -5.18 0.03 10.84; Cu 6.28 -2.10 10.86; Cu -6.36 2.31 10.84"}, "run_times": ["relaxations with the learned potential PET-MAD, which propose the guest's sites, 3 runs (108 to 139 atoms): 110 to 220 s each on 16 vCPUs (AMD EPYC, Intel Xeon).", "r²SCAN relaxation, 14 runs (108 to 139 atoms): 95 to 604 s each on 8 vCPUs (AMD EPYC, AMD EPYC 9755, Intel Xeon).", "r²SCAN single point, with a search for lower electronic states, in the DFT code, 9 runs (108 to 139 atoms): 354 to 1,703 s each on 16 vCPUs (AMD EPYC, AMD EPYC 9755, Intel Xeon 6975P-C).", "r²SCAN single point, with a search for lower electronic states, in the DFT code (108 atoms): 32 s on one H200.", "PBEsol stresses of the perfect crystal, for its lattice, in the DFT code (1 atoms): 4 s on 16 vCPUs (AMD EPYC).", "PBEsol single point, with a search for lower electronic states, in the DFT code, 2 runs (108 atoms): 319 to 409 s each on 8 vCPUs (AMD EPYC).", "RPBE stresses of the perfect crystal, for its lattice, in the DFT code (1 atoms): 5 s on 16 vCPUs (AMD EPYC).", "RPBE single point, with a search for lower electronic states, in the DFT code, 2 runs (108 atoms): 379 to 466 s each on 8 vCPUs (AMD EPYC).", "PBEsol single point, with a search for lower electronic states, in the DFT code, 5 runs (139 to 140 atoms): 26 to 44 s each on one H100.", "RPBE single point, with a search for lower electronic states, in the DFT code, 4 runs (139 to 140 atoms): 30 to 46 s each on one H100.", "RPBE single point, with a search for lower electronic states, in the DFT code, 2 runs (139 atoms): 28 to 43 s each on one H200.", "r²SCAN relaxation, 7 runs (139 to 140 atoms): 15 to 21 s each on one H100.", "r²SCAN single point, with a search for lower electronic states, in the DFT code, 5 runs (139 to 140 atoms): 81 to 99 s each on one H100.", "PBEsol single point, with a search for lower electronic states, in the DFT code (139 atoms): 40 s on one H200."]}